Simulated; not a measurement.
{"formula": "Cs2RbPaS4", "space_group": "P2/m", "property": "refractive index and optical absorption", "method": {"name": "r²SCAN+rVV10 by independent particles, moved to HSE06's gap, without excitons, local fields, phonons or spin–orbit coupling", "program": "dft", "known_error": "In our tests on 54 crystals with direct gaps over 1.2 eV, it missed the refractive index measured below the gap by 3% on average, while Abbe numbers were about a quarter too high, and absorption near the edge was often only half the measured."}, "notes": ["If p, d or f levels of Pa form a band edge, spin–orbit coupling mixes them, which can brighten a weak or forbidden transition, though not one that parity forbids, and can shrink the spread between polarisations. r²SCAN+rVV10 misplaces the f levels of Pa, so the transitions from or to them are unreliable.", "The onsets share the error of HSE06's gap. In our three tests on gaps that end in an empty f level, HSE06 without spin–orbit coupling lay 0 to 1.1 eV above the measured optical gap.", "Coordinates of k are in the reciprocal axes of the conventional cell.", "The remaining notes are on the crystal's structure and ground state.", "Few compounds of Pa have been made, so a missing competing phase is likelier than usual.", "The gap in r²SCAN+rVV10 is typically 20 to 30% too narrow, by our tests.", "With spin–orbit coupling a gap in r²SCAN+rVV10 is usually too narrow, so it needn't be nearer the real one than the gap without."], "caution": "Some of these results are doubtful; see the notes after them.", "structure": {"cell": {"a": 7.929, "b": 4.242, "c": 8.303, "beta": 107.86}, "sites": [["Cs", "1a", 0, 0, 0], ["Cs", "1e", 0.5, 0.5, 0], ["Rb", "1f", 0, 0.5, 0.5], ["Pa", "1g", 0.5, 0, 0.5], ["S", "2m", 0.2995, 0, 0.6874], ["S", "2n", 0.31, 0.5, 0.3161]], "relaxed_in": "r²SCAN+rVV10", "starting_structure": "a calculated one from the Alexandria database"}, "values": {"refractive_index_at_long_wavelengths": 2.08, "electronic_permittivity": 4.33, "refractive_index_at_589_nm": 2.19, "refractive_index_at_589_nm_by_polarisation": {"at 50° from a": 2.06, "along b": 2.23, "at 32° from c": 2.28}, "birefringence_at_long_wavelengths": 0.176, "birefringence_at_589_nm": 0.219, "abbe_number": 11, "onset_of_direct_absorption_at_1_per_μm_eV": 3.01, "onset_above_band_gap_eV": 0.29, "onset_of_direct_absorption_at_10_per_μm_eV": 3.39, "direct_absorption_at_589_nm_per_μm": 0, "efficiency_of_an_ideal_solar_cell_0.5_μm_thick_by_direct_absorption_percent": 4.2}, "ground_state": {"method": "r²SCAN+rVV10", "program": "dft", "energy_above_hull_meV_per_atom": 0, "magnetic_order": "none"}, "notes_on_the_results": {"notes": ["Every transition is moved up by 0.98 eV, which makes the least direct gap 2.84 eV, as in HSE06. The band gap in HSE06 is 2.72 eV, and without phonons nothing is absorbed between the two.", "The transition across r²SCAN+rVV10's least direct gap, at the zone-boundary point k = (0, 0.5, 0), is forbidden or nearly so: its Kane energy 2|p|²/m is under 0.01 eV. The first transition at that point whose mean Kane energy is 1 eV or more lies 2.78 eV higher.", "Some polarisation reaches 1 per μm at 2.99 eV, and at 3.33 eV all of them do, a spread of 0.35 eV. The first polarisation lies along b and the last at 46° from a, 90° apart.", "Up to 10 eV, the mean ε₂, smoothed by 0.1 eV, has 5 peaks, of which the lowest in energy and the most prominent are 3.7 at 4.1 eV, 2.9 at 4.7 eV, 5.3 at 5.8 eV and 3.8 at 8.1 eV.", "Sunlight (AM1.5G) offers 3.8 mA/cm² above the band gap of 2.72 eV, of which a film 500 nm thick on a mirror, with no reflection at its front, absorbs 1.9 by direct transitions. With only the radiative loss of a perfect absorber with that gap, a film's efficiency would be 4.2%.", "Spin–orbit coupling, which is left out, narrows the least direct gap by 0.23 eV, and may move the onsets by as much. The Abbe number would be lower, with the edge so near to blue light."]}, "run_times": {"this_property": ["HSE06 single point with band energies (8 atoms, 48 k-points, bands at 5 k-points): 67 s on 16 vCPUs (Intel Xeon).", "r²SCAN+rVV10 single point with independent-particle optics (8 atoms, 72 k-points, 36-point k-mesh for the optics, 91 bands, k·p interpolation between the k-points): 38 s on 4 vCPUs (Intel Xeon).", "r²SCAN+rVV10 single point with independent-particle optics (8 atoms, 72 k-points, 1 k-point for the optics, 29 empty bands): 31 s on 4 vCPUs (Intel Xeon).", "Together these used 22 vCPU-minutes."]}}